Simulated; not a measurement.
{"material": "amorphous SiO₂/largely crystalline HfO₂ with an oxide layer of 75% Sm and 25% Ti", "family": "dipole layers between amorphous silica and largely crystalline hafnia", "design": {"dopant": "Ti", "codopant": "Sm", "share": 75}, "added_cations_1e14_per_cm2": {"Sm": 5.44, "Ti": 1.81}, "method": "Learned potentials made this structure. NEP89 quenched the two films, and PET-MAD relaxed them, and then, with every mass set to 25 u, melted the middle of the stack at 5000 K, held it at 3200 K for 4.5 ps, cooled it to 1400 K in 9 ps and then to 100 K, and relaxed it. r²SCAN in our DFT code at 500 eV (PAW, Γ point, dipole correction) then relaxed it for up to 12 steps, towards 0.12 eV/Å. Atoms tagged 0 stayed where the potentials put them, and those tagged 2 moved as one body. The undoped stacks' and crystalline oxides' values were calculated beforehand in our DFT code, with the same PAW files. A threshold shift is the vacuum step of a blank, which is the same stack with a layer of HfO₂, less this stack's. The learned potential is poor for open 4f shells, so it melted Y in place of Sm, and only the DFT relaxation tells the two apart. There Sm is trivalent, with its 4f electrons held in the core, so their levels are left out of the gap.", "check_against_measurements": "This method missed its check: for six elements, differences between mean shifts were 0.32 V off, where 0.25 was allowed and predicting no change gives 0.44. That supports a large change's direction, and not its size. The other quantities are unchecked. No measured shift was compared for Sm. Measured with Ti alone, in other stacks: about +0.25 V for 1 nm of its oxide (Maeng et al., Applied Physics Letters 96, 082905, 2010).", "limits": "There is no silicon channel, gate metal or fixed charge, and the layer was put at the interface by hand. The potentials have no explicit long-range electrostatics. PET-MAD's energies favour large dipoles more than r²SCAN's do, so it probably exaggerates differences between layers. The slab's free faces can set its gap. The melt's height is fixed by an assumed volume for each oxide, which the added thickness mostly repeats.", "note": "This is one small glass. Its step scatters from glass to glass by 0.6 to 1.2 V, depending on the layer, so only the mean of many is a prediction. A state's shares are as our DFT code divides it among the atoms, and another division would give other shares.", "caution": "Some of these results are doubtful; see the notes after them.", "zero_of_the_shifts": "The blank only adds HfO₂ to HfO₂, which should shift nothing, yet its vacuum step lies 0.26 ± 0.05 V from that of the stack with no layer, for an unknown cause. So the zero of these shifts is unsure by about that much, and those from the blank were mostly more negative than the measured ones.", "threshold_shift_of_all_cells_V": {"mean": -0.375, "standard_error": 0.073, "cells": 128, "mean_from_the_stack_with_no_layer": -0.11}, "r2SCAN": {"vacuum_step_hafnia_less_silica_eV": -0.891, "slab_gap_eV": 3.916, "highest_filled_state_shares": {"O": 0.94, "Si": 0.0, "Hf": 0.05, "Sm": 0.01, "Ti": 0.0}, "lowest_empty_state_shares": {"O": 0.23, "Si": 0.0, "Hf": 0.06, "Sm": 0.02, "Ti": 0.69}, "threshold_shift_V": 0.344, "largest_force_left_eV_per_angstrom": 0.102, "dopants": {"Sm": {"effective_coordination_number": 5.33, "oxygen_bond_angstrom": 2.307, "share_of_its_oxygens_on_Si": 0.37, "share_of_its_oxygens_on_Hf": 0.63}, "Ti": {"effective_coordination_number": 4.01, "oxygen_bond_angstrom": 1.85, "share_of_its_oxygens_on_Si": 0.25, "share_of_its_oxygens_on_Hf": 0.5}}, "Si_O_Si_bridges": 43, "oxygens_on_one_Si": 10, "O_O_bonds": 0}, "structure_from_the_learned_potentials": {"cell_angstrom": [10.5, 10.5, 29.0], "elements": "O O Si Si O O O O O Si O O O Si Si Si O O Si O Si O O Si O Si O Si O O O O O O O Si Si O Si O Si Si Si O O O Si Si O Si O O O O Si O O Si O O O O O O Si O O O O O Si O Hf O O O O Hf Hf Hf O O O O O Hf O Hf O Hf O O O O Hf Hf O O Hf O O O Hf Hf Hf O O O O Hf O O Hf O O Hf Hf O O O O O O O O Hf O Hf O O O O Hf O O O Hf Hf O Hf O O Hf O Sm O O O Sm O O O O Sm Sm O Ti O Ti Sm O O O O Sm", "tags": "010111000101001111101011001110110110000000100001010000011011101101010011221212221111212121112222121211121222112221121122122111121112122122211212111111111111111111111", "positions_angstrom": [[4.548, 9.423, 6.166], [9.813, 3.452, 9.256], [1.286, 8.733, 8.775], [0.563, 2.483, 9.665], [7.925, 10.316, 16.583], [3.616, 1.623, 13.624], [8.358, 1.677, 8.336], [8.595, 7.397, 7.629], [8.01, 4.345, 7.441], [4.36, 5.6, 10.021], [7.079, 8.586, 5.676], [0.286, 1.438, 10.895], [4.397, 6.359, 8.552], [4.321, 5.8, 7.056], [5.9, 9.654, 12.809], [1.027, 0.251, 14.368], [8.8, 8.622, 9.861], [8.652, 4.593, 12.202], [9.206, 5.868, 11.412], [0.946, 1.65, 8.318], [9.345, 7.33, 9.03], [2.76, 8.645, 8.087], [5.934, 1.529, 9.551], [4.395, 1.435, 12.201], [8.089, 6.135, 5.45], [7.242, 4.876, 6.096], [7.211, 9.472, 11.87], [4.54, 2.413, 9.579], [4.712, 10.336, 11.971], [6.336, 0.711, 5.194], [5.221, 6.269, 11.257], [2.828, 5.772, 10.518], [6.229, 2.314, 7.233], [6.458, 5.081, 18.151], [1.921, 4.398, 12.765], [0.662, 1.818, 6.707], [0.393, 9.435, 6.1], [3.767, 2.085, 8.168], [6.037, 2.273, 5.636], [2.039, 2.406, 6.131], [8.977, 3.139, 7.905], [6.831, 1.205, 8.234], [0.637, 10.403, 11.405], [0.237, 0.528, 5.801], [6.647, 10.227, 7.613], [4.456, 2.57, 5.495], [3.451, 2.866, 6.75], [8.587, 8.766, 11.466], [1.895, 8.942, 5.658], [1.705, 4.894, 11.233], [9.952, 2.892, 6.622], [6.951, 3.549, 5.124], [3.434, 4.455, 7.032], [9.718, 8.455, 5.507], [8.378, 7.651, 6.042], [3.629, 1.858, 10.808], [1.568, 3.577, 10.284], [3.227, 8.516, 6.513], [9.767, 9.75, 11.924], [0.331, 5.741, 11.418], [1.978, 10.119, 15.512], [3.613, 6.975, 6.186], [5.716, 2.338, 12.262], [4.777, 4.032, 9.77], [6.135, 9.835, 6.115], [8.819, 6.027, 9.838], [0.512, 7.299, 8.951], [8.754, 7.278, 12.124], [0.296, 9.447, 7.713], [5.799, 5.492, 6.49], [4.96, 6.631, 12.876], [1.325, 9.556, 10.194], [1.533, 0.081, 22.346], [5.368, 8.836, 21.867], [5.893, 3.145, 15.346], [0.164, 0.085, 23.819], [0.844, 7.075, 20.148], [9.37, 1.831, 23.447], [1.532, 7.081, 22.345], [9.37, 8.83, 23.449], [1.516, 7.235, 15.205], [8.746, 3.903, 16.656], [3.98, 3.337, 19.642], [6.575, 1.842, 18.315], [5.413, 7.084, 23.825], [7.547, 7.057, 18.187], [8.225, 0.081, 23.875], [5.038, 5.332, 19.637], [2.645, 1.831, 22.063], [0.072, 5.216, 19.76], [3.188, 4.9, 15.398], [4.585, 10.451, 16.44], [0.165, 7.084, 23.82], [8.224, 3.582, 23.874], [4.117, 8.83, 23.45], [6.781, 7.082, 22.351], [6.508, 7.031, 16.434], [0.117, 5.337, 21.862], [4.622, 1.62, 15.331], [7.893, 1.832, 22.063], [0.873, 4.874, 17.819], [8.846, 8.552, 18.756], [7.876, 3.527, 18.586], [1.532, 3.582, 22.346], [5.102, 8.802, 19.807], [8.224, 7.08, 23.876], [5.413, 0.083, 23.824], [7.894, 5.332, 22.062], [6.599, 7.009, 20.069], [5.241, 1.769, 19.79], [7.895, 8.831, 22.063], [5.413, 3.583, 23.825], [4.117, 5.331, 23.451], [0.262, 4.863, 14.912], [1.39, 3.659, 20.132], [4.118, 1.83, 23.452], [7.847, 0.01, 18.617], [4.074, 7.157, 19.73], [0.118, 8.836, 21.863], [5.367, 5.336, 21.868], [4.105, 0.068, 19.346], [0.164, 3.583, 23.818], [2.972, 3.582, 23.874], [6.331, 8.931, 18.223], [8.56, 2.569, 14.066], [0.036, 1.785, 19.697], [6.516, 3.584, 20.245], [6.782, 0.08, 22.352], [6.539, 0.063, 20.276], [3.869, 5.172, 17.951], [1.33, 1.902, 18.159], [2.973, 0.081, 23.874], [0.358, 8.483, 16.058], [0.117, 1.836, 21.861], [2.646, 8.832, 22.059], [1.336, 0.077, 20.208], [9.369, 5.331, 23.448], [6.781, 3.582, 22.351], [5.366, 1.837, 21.867], [2.572, 3.627, 18.158], [0.994, 9.109, 17.858], [2.972, 7.081, 23.873], [0.114, 8.973, 19.725], [2.645, 5.332, 22.061], [2.641, 0.219, 17.61], [9.334, 3.487, 19.97], [1.469, 0.017, 12.798], [3.388, 6.64, 13.225], [6.865, 3.678, 13.329], [10.123, 9.947, 14.831], [5.542, 8.126, 13.315], [6.106, 0.026, 14.167], [9.342, 0.131, 19.998], [10.376, 3.409, 13.316], [5.26, 5.171, 16.13], [5.745, 5.568, 13.812], [2.173, 5.725, 14.31], [9.469, 7.019, 16.474], [9.999, 5.222, 16.539], [9.094, 1.513, 15.814], [8.935, 5.607, 18.654], [0.606, 1.792, 14.636], [9.075, 1.731, 18.116], [3.479, 2.346, 16.841], [6.202, 9.147, 15.915]]}, "structure_after_r2SCAN": {"cell_angstrom": [10.5, 10.5, 29.0], "elements": "O O Si Si O O O O O Si O O O Si Si Si O O Si O Si O O Si O Si O Si O O O O O O O Si Si O Si O Si Si Si O O O Si Si O Si O O O O Si O O Si O O O O O O Si O O O O O Si O Hf O O O O Hf Hf Hf O O O O O Hf O Hf O Hf O O O O Hf Hf O O Hf O O O Hf Hf Hf O O O O Hf O O Hf O O Hf Hf O O O O O O O O Hf O Hf O O O O Hf O O O Hf Hf O Hf O O Hf O Sm O O O Sm O O O O Sm Sm O Ti O Ti Sm O O O O Sm", "tags": "010111000101001111101011001110110110000000100001010000011011101101010011221212221111212121112222121211121222112221121122122111121112122122211212111111111111111111111", "positions_angstrom": [[4.548, 9.423, 6.166], [9.81, 3.44, 9.258], [1.286, 8.733, 8.775], [0.597, 2.521, 9.633], [8.294, 9.59, 16.453], [3.762, 1.369, 13.61], [8.358, 1.677, 8.336], [8.595, 7.397, 7.629], [8.01, 4.345, 7.441], [4.45, 5.557, 9.993], [7.079, 8.586, 5.676], [0.406, 1.482, 10.898], [4.397, 6.359, 8.552], [4.321, 5.8, 7.056], [5.987, 9.441, 12.727], [1.093, -0.138, 14.36], [8.846, 8.574, 9.831], [9.028, 4.494, 12.19], [9.429, 5.839, 11.435], [0.946, 1.65, 8.318], [9.362, 7.275, 9.023], [2.76, 8.645, 8.087], [5.922, 1.481, 9.536], [4.444, 1.217, 12.138], [8.089, 6.135, 5.45], [7.242, 4.876, 6.096], [7.244, 9.319, 11.738], [4.529, 2.353, 9.592], [4.749, 10.104, 11.944], [6.336, 0.711, 5.194], [5.397, 6.152, 11.193], [2.953, 5.798, 10.511], [6.229, 2.314, 7.233], [6.8, 4.478, 18.064], [2.079, 4.264, 12.605], [0.662, 1.818, 6.707], [0.393, 9.435, 6.1], [3.767, 2.085, 8.168], [6.037, 2.273, 5.636], [2.039, 2.406, 6.131], [8.977, 3.139, 7.905], [6.831, 1.205, 8.234], [0.673, 10.403, 11.364], [0.237, 0.528, 5.801], [6.647, 10.227, 7.613], [4.456, 2.57, 5.495], [3.451, 2.866, 6.75], [8.678, 8.706, 11.428], [1.895, 8.942, 5.658], [1.808, 4.916, 11.156], [9.952, 2.892, 6.622], [6.951, 3.549, 5.124], [3.434, 4.455, 7.032], [9.718, 8.455, 5.507], [8.378, 7.651, 6.042], [3.62, 1.715, 10.795], [1.622, 3.644, 10.143], [3.227, 8.516, 6.513], [9.764, 9.816, 11.834], [0.546, 5.892, 11.362], [2.098, 9.636, 15.371], [3.613, 6.975, 6.186], [5.775, 2.09, 12.108], [4.793, 3.967, 9.768], [6.135, 9.835, 6.115], [8.916, 5.974, 9.877], [0.512, 7.299, 8.951], [8.929, 7.252, 12.136], [0.296, 9.447, 7.713], [5.799, 5.492, 6.49], [5.154, 6.386, 12.834], [1.364, 9.564, 10.17], [1.941, -0.554, 22.197], [5.776, 8.2, 21.718], [6.331, 2.564, 15.167], [0.572, -0.551, 23.67], [1.226, 6.45, 20.001], [9.778, 1.195, 23.297], [1.94, 6.446, 22.196], [9.778, 8.194, 23.3], [1.662, 6.807, 15.165], [9.015, 3.352, 16.501], [4.387, 2.733, 19.522], [6.92, 1.231, 18.1], [5.821, 6.449, 23.676], [7.903, 6.436, 18.023], [8.632, -0.555, 23.726], [5.395, 4.745, 19.535], [3.053, 1.196, 21.913], [0.444, 4.606, 19.619], [3.411, 4.455, 15.257], [4.833, 9.901, 16.248], [0.573, 6.448, 23.67], [8.632, 2.946, 23.724], [4.525, 8.194, 23.301], [7.189, 6.446, 22.202], [6.837, 6.398, 16.304], [0.525, 4.701, 21.713], [4.937, 1.124, 15.206], [8.301, 1.196, 21.914], [1.204, 4.284, 17.685], [9.18, 7.924, 18.666], [8.249, 2.928, 18.491], [1.94, 2.946, 22.196], [5.489, 8.178, 19.682], [8.632, 6.445, 23.727], [5.821, -0.552, 23.675], [8.301, 4.697, 21.913], [6.966, 6.403, 19.948], [5.631, 1.152, 19.628], [8.303, 8.195, 21.914], [5.821, 2.948, 23.676], [4.525, 4.695, 23.302], [0.566, 4.387, 14.827], [1.787, 3.071, 20.001], [4.526, 1.194, 23.303], [8.228, -0.629, 18.482], [4.433, 6.559, 19.644], [0.526, 8.2, 21.714], [5.775, 4.7, 21.719], [4.511, -0.547, 19.242], [0.572, 2.947, 23.668], [3.38, 2.946, 23.724], [6.67, 8.299, 18.068], [8.794, 2.078, 13.608], [0.386, 1.164, 19.55], [6.932, 2.917, 20.107], [7.19, -0.555, 22.203], [6.944, -0.549, 20.12], [4.167, 4.633, 17.894], [1.685, 1.356, 18.042], [3.38, -0.555, 23.725], [0.429, 8.018, 15.934], [0.525, 1.2, 21.711], [3.054, 8.196, 21.91], [1.72, -0.566, 20.023], [9.777, 4.696, 23.298], [7.189, 2.946, 22.202], [5.774, 1.201, 21.718], [2.92, 3.06, 18.084], [1.216, 8.504, 17.697], [3.38, 6.445, 23.723], [0.463, 8.335, 19.591], [3.053, 4.696, 21.912], [2.929, -0.407, 17.526], [9.728, 2.87, 19.85], [1.507, -0.007, 12.748], [3.602, 6.385, 13.227], [7.147, 3.393, 13.062], [10.243, 9.441, 14.608], [5.721, 7.9, 13.271], [6.33, -0.216, 14.076], [9.717, -0.492, 19.862], [10.762, 2.858, 13.172], [5.543, 4.564, 16.03], [5.974, 5.296, 13.694], [2.388, 5.371, 14.25], [9.669, 6.438, 16.395], [10.303, 4.659, 16.44], [8.951, 1.095, 15.578], [9.282, 4.98, 18.549], [0.655, 1.355, 14.825], [9.402, 1.129, 17.99], [3.904, 1.878, 16.758], [6.472, 8.534, 15.718]]}, "notes_on_the_results": {"known_limit": "Where our DFT code holds a lanthanide's 4f shell in the core, it uses pslibrary's PAW files with an added f projector. That projector was set by agreement with VASP, so a repeat in VASP isn't wholly independent. "}, "run_times": ["melt and quench of 2 cells with the learned potential PET-MAD, 64 runs (165 atoms): 2,816 to 5,030 s each on 4 vCPUs (AMD EPYC, Intel Xeon).", "r²SCAN relaxation in our DFT code, 128 runs (165 atoms): 167 to 1,316 s each on 16 vCPUs (AMD EPYC, Intel Xeon).", "HSE06 single point in our DFT code, 4 runs (165 atoms): 504 to 948 s each on 16 vCPUs (AMD EPYC, Intel Xeon)."]}